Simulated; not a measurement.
{"formula": "Gd2AuAl6Si4", "space_group": "R-3m", "property": "orbital make-up of the electronic states", "method": {"name": "r²SCAN, with Löwdin's projections of the states", "program": "our DFT code", "known_error": "In our tests on 61 crystals, our DFT code and VASP agreed within 0.05 eV on a centre and 1 point on a share nine times in ten, but another choice of orbitals often changes a share by 10 to 60% of itself, and typically moves a centre by 0.1 eV, or by 0.3 for an early metal's d and 0.7 for a metal's p."}, "notes": ["Our DFT code projects the states on free atoms' orbitals, made orthogonal by Löwdin's method, and our own script averages over energy, so counts and shares are approximate.", "A shell's centre is the mean energy of the middle 80% of its filled states, over all its element's atoms, and its marks are the means around their 10% and 90% points. Its count includes its share of the bonds, so a formally empty shell has one too.", "r²SCAN puts Gd's filled 4f states about 3 eV too high, and its empty ones too low.", "Energies are from the Fermi level, and states are counted down to −12 eV, or −17 for Gd 5d, Al 3p and Si 3p. A shell may have gaps between its marks, so its centre is a mean and needn't be a level. Weight in a distant band can pull a mark far out, and the centre too.", "Densities of states are of both spins, and are converged to about 5%, except beside narrow peaks and in dips. Those at the Fermi level are averaged over about 0.1 eV, so beside a steep edge they take in its tail.", "The rest of the states lies in shells that aren't named, such as most elements' outer s, or in no orbital, as between the atoms. Most metals' empty p shells aren't projected on, so their neighbours' counts and shares take in part of that weight.", "The d shell of Gd is wide enough to take in part of the neighbours' states, so its weight in the filled states and at the Fermi level can be too high.", "These states are calculated without spin–orbit coupling, which would split Au 5d and Gd 4f.", "The remaining notes are on the crystal's structure and ground state.", "r²SCAN can choose the wrong magnetic order in a metal."], "caution": "The crystal's structure or ground state is in some doubt; see the notes after the results.", "structure": {"cell": {"a": 4.185, "c": 50.895}, "sites": [["Gd", "6c", 0, 0, 0.4341], ["Au", "3a", 0, 0, 0], ["Al", "6c", 0, 0, 0.051], ["Al", "6c", 0, 0, 0.1851], ["Al", "6c", 0, 0, 0.3172], ["Si", "6c", 0, 0, 0.1354], ["Si", "6c", 0, 0, 0.2668]], "relaxed_in": "r²SCAN", "starting_structure": "a measured one from the Crystallography Open Database"}, "values": {"filled_shells": {"Gd 5d": {"electrons_per_atom": 2.2, "centre_eV": -3.01, "lower_mark_eV": -7.6, "upper_mark_eV": -0.5}, "Gd 4f": {"electrons_per_atom": 7.1, "centre_eV": -5.81, "lower_mark_eV": -5.9, "upper_mark_eV": -5.8}, "Au 5d": {"electrons_per_atom": 9.5, "centre_eV": -6.88, "lower_mark_eV": -7.7, "upper_mark_eV": -5.5}, "Al 3p": {"electrons_per_atom": 2.0, "centre_eV": -4.66, "lower_mark_eV": -9.4, "upper_mark_eV": -1.4}, "Si 3p": {"electrons_per_atom": 3.2, "centre_eV": -3.41, "lower_mark_eV": -6.3, "upper_mark_eV": -1.5}}, "states_at_the_fermi_level_per_eV_per_atom": 0.25, "mean_states_per_eV_per_atom_in_ranges_from_the_fermi_level": {"−1.5 to 0 eV": 0.23, "−0.3 to 0 eV": 0.22, "0 to 0.3 eV": 0.3, "0 to 1.5 eV": 1.0}, "shares_at_the_fermi_level_percent": {"Gd 5d": 37, "Al 3p": 24, "Si 3p": 15, "Gd 4f": 3, "Au 5d": 1, "the rest": 21}, "states_at_the_fermi_level_per_eV_per_atom_of_its_element": {"Gd 5d": 0.59, "Gd 4f": 0.044, "Au 5d": 0.026, "Al 3p": 0.13, "Si 3p": 0.12}}, "ground_state": {"method": "r²SCAN", "program": "our DFT code", "energy_above_hull_meV_per_atom": 0, "magnetic_order": "ferromagnetic", "kind_of_order_is_decided_in_this_method": false}, "notes_on_the_results": {"notes": ["Within 1.5 eV of the Fermi level the density of states, per eV and atom and averaged over about 0.1 eV, is highest (3.17) at +1.25 eV. It stays above half of that from +1.12 to +1.43 eV. Within 1.5 eV of the Fermi level it is lowest (0.19) at −0.55 eV.", "The remaining notes are on the crystal's structure and ground state.", "The magnetic order is undecided, since the lowest states are too close to rank with confidence."]}, "run_times": {"this_property": ["Our DFT code, r²SCAN single point with density of states (13 atoms, 10×10×10 k-mesh, 18×18×18 k-mesh for the density of states, spin-polarised): 2.4 min on 16 vCPUs (AMD EPYC)."]}}